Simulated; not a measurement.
{"formula": "YPtCuGa2", "space_group": "P4/nmm", "property": "plasma frequency and Fermi velocity", "method": {"name": "r²SCAN", "program": "The DFT code and BoltzTraP2 26.3.1", "known_error": "In our tests on 28 metals, its plasma frequencies missed the measured ones by 13% in the median and were mostly too high, most of all in the magnets Fe and FeSn, at 1.7 and 2.6 times the measured."}, "notes": ["BoltzTraP2 interpolated the bands from 1887 irreducible k-points. The sums over the Fermi surface are at 300 K, without spin–orbit coupling. The plasma frequency is Drude's, unscreened. All electrons are taken to have one mean free path λ, which isn't calculated. Correlations that make electrons heavier are left out."], "structure": {"origin_choice": 2, "cell": {"a": 4.125, "c": 10.432}, "sites": [["Y", "2c", 0.25, 0.25, 0.2435], ["Pt", "2c", 0.25, 0.25, 0.6411], ["Cu", "2a", 0.75, 0.25, 0], ["Ga", "2b", 0.75, 0.25, 0.5], ["Ga", "2c", 0.25, 0.25, 0.8775]], "relaxed_in": "r²SCAN", "starting_structure": "a calculated one from the Open Quantum Materials Database"}, "values": {"plasma_frequency_eV": 5.38, "rms_fermi_velocity_1e5_m_per_s": 6.04, "resistivity_times_mean_free_path_1e-16_ohm_m2": 11.0, "lowest_plasma_frequency_eV": 4.07, "highest_plasma_frequency_eV": 5.94, "resistivity_times_mean_free_path_along_best_axis_1e-16_ohm_m2": 9.18, "resistivity_times_mean_free_path_along_worst_axis_1e-16_ohm_m2": 18.4}, "ground_state": {"method": "r²SCAN", "program": "dft", "energy_above_hull_meV_per_atom": 38, "magnetic_order": "none"}, "notes_on_the_results": {"notes": ["The plasma frequency is 5.94 eV in the ab plane and 4.07 along c, with a root mean square of 5.38. On their own k-mesh, these sums have 0.54 states per eV and atom at the Fermi level.", "The resistivity times λ is 9.18 × 10⁻¹⁶ Ω m² in the ab plane and 18.4 along c, with a harmonic mean of 11.0."]}, "run_times": {"this_property": ["r²SCAN single point with band energies (10 atoms, 256 k-points, bands at 50 k-points): 15 s on 4 vCPUs (AMD EPYC).", "r²SCAN single point with band energies, 9 runs (10 atoms, 256 k-points): from 10 s (bands at 126 k-points) to 25 s (bands at 943 k-points) on 16 vCPUs (AMD EPYC), summing to 2.5 min.", "BoltzTraP2, band interpolation and Boltzmann transport, 5 runs (10 atoms, 8 bands): from 6 s (50 irreducible k-points) to 27 s (1,887 irreducible k-points) on 4 vCPUs, summing to 57 s.", "Together these used 45 vCPU-minutes."]}}